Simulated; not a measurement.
{"formula": "Ag3AuF6", "space_group": "P2_1/c", "property": "phonon spectrum", "method": {"name": "harmonic phonons by finite displacements in r²SCAN", "program": "Our DFT code for the forces and phonopy 4.13 for the interpolation, with our own scripts for the force constants and sums", "known_error": "In our tests of r²SCAN, 11 of 136 crystals with a measured structure had an imaginary mode, and in 7 crystals whose lowest mode was at 20i to 73i cm⁻¹, VASP's lay within 9 cm⁻¹ of it."}, "notes": ["The force constants are from frozen waves at 8 distinct wavevectors, on a superlattice that is at least 12 Å across.", "The LO–TO splitting is from Born charges and ε∞ found by perturbation theory in our DFT code with r²SCAN.", "The optical frequencies at Γ are without the shift of the longitudinal modes.", "The zone's boundary is listed only where a wave doubles the cell.", "The dispersion's lines are in the reciprocal axes of the conventional cell, and run from Γ up to the wave that doubles the primitive cell. A point with * is interpolated, which is least sure for the lowest branches, and can make a real mode imaginary. At ζ = 0 the longitudinal modes have their shift for that direction.", "A negative frequency is an imaginary one.", "Wavevectors q are in the reciprocal axes of the conventional cell.", "The values leave out spin–orbit coupling.", "The remaining notes are on the crystal's structure and ground state.", "r²SCAN puts Cu's and Ag's filled d levels too high, so such a compound's gap is typically 1 to 2 eV too narrow, and can close."], "caution": "Some of these results are doubtful; see the notes after them.", "values": {"has_imaginary_modes": true, "most_imaginary_frequency_cm-1": -13, "most_imaginary_at": "q = (1/2, 0, 0)", "highest_frequency_cm-1": 566, "optical_frequencies_at_gamma_cm-1": [25, 39, 42, 42, 46, 48, 51, 52, 54, 60, 60, 61, 64, 64, 65, 68, 79, 83, 86, 90, 91, 103, 108, 114, 125, 128, 129, 166, 168, 173, 189, 192, 194, 200, 218, 219, 220, 223, 226, 232, 232, 233, 236, 248, 249, 300, 323, 378, 382, 469, 472, 487, 492, 541, 542, 542, 550], "highest_longitudinal_frequency_at_gamma_cm-1": 566, "frequencies_at_zone_boundary_cm-1": {"q = (1/2, 0, 0)": [-13, 27, 30, 33, 40, 40, 42, 44, 48, 50, 52, 54, 56, 62, 65, 66, 73, 76, 77, 83, 85, 88, 88, 96, 98, 101, 110, 113, 139, 140, 160, 170, 171, 191, 194, 196, 203, 213, 215, 215, 224, 228, 230, 236, 237, 240, 252, 257, 298, 320, 382, 383, 472, 475, 489, 492, 542, 542, 552, 554], "q = (0, 0, 1/2)": [15, 15, 28, 28, 31, 31, 42, 42, 47, 47, 52, 52, 57, 57, 67, 67, 71, 71, 82, 82, 87, 87, 94, 94, 100, 100, 111, 111, 134, 134, 171, 171, 189, 189, 197, 197, 201, 201, 221, 221, 223, 223, 232, 232, 242, 242, 247, 247, 310, 310, 383, 383, 471, 471, 490, 490, 542, 542, 558, 558], "q = (1/2, 0, 1/2)": [16, 16, 22, 22, 34, 34, 46, 46, 54, 54, 54, 54, 65, 65, 70, 70, 75, 75, 78, 78, 82, 82, 91, 91, 103, 103, 111, 111, 123, 123, 171, 171, 189, 189, 192, 192, 205, 205, 221, 221, 226, 226, 232, 232, 244, 244, 250, 250, 309, 309, 383, 383, 474, 474, 488, 488, 546, 546, 548, 548], "q = (1/2, 1/2, 0)": [22, 22, 31, 31, 34, 34, 37, 37, 45, 45, 52, 52, 61, 61, 64, 64, 69, 69, 76, 76, 84, 84, 95, 95, 100, 100, 113, 113, 125, 125, 170, 170, 192, 192, 198, 198, 204, 204, 221, 221, 226, 226, 233, 233, 239, 239, 244, 244, 318, 318, 384, 384, 471, 471, 491, 491, 544, 544, 549, 549], "q = (0, 1/2, 1/2)": [24, 24, 29, 29, 33, 33, 41, 41, 48, 48, 51, 51, 62, 62, 64, 64, 72, 72, 78, 78, 79, 79, 99, 99, 102, 102, 106, 106, 128, 128, 160, 160, 197, 197, 201, 201, 204, 204, 206, 206, 222, 222, 238, 238, 241, 241, 244, 244, 313, 313, 386, 386, 474, 474, 490, 490, 539, 539, 560, 560], "q = (0, 1/2, 0)": [24, 24, 30, 30, 33, 33, 41, 41, 46, 46, 55, 55, 61, 61, 67, 67, 74, 74, 74, 74, 84, 84, 90, 90, 99, 99, 110, 110, 131, 131, 165, 165, 182, 182, 199, 199, 201, 201, 211, 211, 227, 227, 240, 240, 241, 241, 246, 246, 315, 315, 387, 387, 474, 474, 489, 489, 545, 545, 552, 552], "q = (1/2, 1/2, 1/2)": [24, 24, 36, 36, 38, 38, 40, 40, 44, 44, 48, 48, 56, 56, 62, 62, 69, 69, 74, 74, 84, 84, 93, 93, 103, 103, 115, 115, 126, 126, 175, 175, 179, 179, 199, 199, 203, 203, 222, 222, 229, 229, 233, 233, 237, 237, 248, 248, 322, 322, 382, 382, 471, 471, 490, 490, 540, 540, 552, 552]}, "dispersion_cm-1": {"(ζ, 0, 0)": {"ζ = 0": [0, 0, 0, 25, 39, 42, 42, 46, 50, 51, 52, 56, 60, 61, 62, 64, 65, 68, 69, 79, 83, 86, 91, 95, 103, 108, 114, 125, 128, 129, 166, 168, 173, 189, 192, 194, 201, 218, 219, 223, 226, 229, 232, 233, 236, 248, 248, 255, 300, 323, 378, 382, 469, 472, 487, 492, 542, 542, 550, 556], "ζ = 1/4*": [11, 16, 22, 31, 39, 40, 41, 44, 48, 48, 55, 56, 57, 60, 63, 65, 69, 74, 74, 79, 86, 87, 92, 94, 104, 106, 111, 112, 134, 136, 167, 170, 170, 191, 193, 196, 199, 212, 218, 223, 227, 229, 229, 232, 237, 246, 250, 256, 299, 321, 380, 383, 471, 474, 488, 492, 542, 542, 550, 555], "ζ = 1/2": [-13, 27, 30, 33, 40, 40, 42, 44, 48, 50, 52, 54, 56, 62, 65, 66, 73, 76, 77, 83, 85, 88, 88, 96, 98, 101, 110, 113, 139, 140, 160, 170, 171, 191, 194, 196, 203, 213, 215, 215, 224, 228, 230, 236, 237, 240, 252, 257, 298, 320, 382, 383, 472, 475, 489, 492, 542, 542, 552, 554]}, "(0, ζ, 0)": {"ζ = 0": [0, 0, 0, 25, 39, 42, 42, 46, 48, 51, 52, 54, 60, 60, 61, 64, 65, 65, 68, 79, 84, 86, 90, 91, 103, 108, 115, 125, 128, 129, 166, 168, 177, 189, 192, 194, 200, 218, 219, 220, 223, 226, 232, 232, 236, 243, 249, 249, 300, 323, 382, 390, 469, 472, 487, 492, 541, 542, 550, 561], "ζ = 1/4*": [15, 17, 26, 34, 36, 37, 41, 46, 47, 49, 51, 52, 57, 58, 63, 66, 68, 69, 74, 76, 82, 89, 93, 94, 96, 109, 110, 112, 131, 133, 166, 167, 176, 186, 194, 196, 200, 212, 215, 215, 225, 229, 231, 237, 240, 243, 247, 249, 307, 319, 385, 389, 469, 476, 488, 490, 543, 546, 548, 557], "ζ = 1/2": [24, 24, 30, 30, 33, 33, 41, 41, 46, 46, 55, 55, 61, 61, 67, 67, 74, 74, 74, 74, 84, 84, 90, 90, 99, 99, 110, 110, 131, 131, 165, 165, 182, 182, 199, 199, 201, 201, 211, 211, 227, 227, 240, 240, 241, 241, 246, 246, 315, 315, 387, 387, 474, 474, 489, 489, 545, 545, 552, 552]}, "(0, 0, ζ)": {"ζ = 0": [0, 0, 0, 25, 40, 42, 42, 46, 49, 51, 52, 54, 60, 61, 61, 64, 65, 68, 70, 79, 83, 86, 91, 91, 103, 108, 114, 126, 128, 129, 168, 173, 187, 189, 192, 194, 201, 218, 219, 223, 223, 226, 232, 233, 233, 242, 248, 249, 300, 323, 378, 386, 469, 472, 487, 492, 541, 542, 550, 565], "ζ = 1/4*": [10, 12, 25, 26, 32, 37, 39, 44, 44, 48, 52, 55, 61, 62, 64, 66, 67, 74, 74, 76, 87, 87, 91, 93, 103, 104, 110, 119, 132, 132, 169, 175, 186, 189, 193, 196, 202, 209, 221, 222, 223, 224, 231, 233, 237, 243, 247, 248, 303, 319, 380, 385, 470, 472, 489, 491, 541, 542, 553, 563], "ζ = 1/2": [15, 15, 28, 28, 31, 31, 42, 42, 47, 47, 52, 52, 57, 57, 67, 67, 71, 71, 82, 82, 87, 87, 94, 94, 100, 100, 111, 111, 134, 134, 171, 171, 189, 189, 197, 197, 201, 201, 221, 221, 223, 223, 232, 232, 242, 242, 247, 247, 310, 310, 383, 383, 471, 471, 490, 490, 542, 542, 558, 558]}}, "density_of_states": {"bin_width_cm-1": 40, "percent_of_modes": [10, 23, 13, 3, 10, 15, 5, 3, 0, 3, 0, 3, 3, 7, 0], "percent_imaginary": 0.1}, "mean_frequency_cm-1": null, "zero_point_energy_meV_per_atom": null, "vibrational_entropy_J_per_K_mol_atoms": null, "isochoric_heat_capacity_J_per_K_mol_atoms": null}, "structure": {"cell": {"a": 6.427, "b": 6.038, "c": 8.489, "beta": 114.68}, "sites": [["Ag", "2a", 0, 0, 0], ["Ag", "4e", 0.1921, 0.0727, 0.7272], ["Au", "2d", 0.5, 0, 0.5], ["F", "4e", 0.0834, 0.1893, 0.4147], ["F", "4e", 0.3019, 0.7381, 0.4359], ["F", "4e", 0.4097, 0.0756, 0.2557]], "relaxed_in": "r²SCAN", "starting_structure": "a calculated one from the Alexandria database"}, "ground_state": {"method": "r²SCAN", "program": "our DFT code", "energy_above_hull_meV_per_atom": 49, "magnetic_order": "none"}, "notes_on_the_results": {"notes": ["There are imaginary modes at 1 of the 8 wavevectors that were calculated. The lowest calculated mode is 13i cm⁻¹ at q = (1/2, 0, 0). It has 75% of its kinetic energy on Ag and 25% on F. So the crystal would probably distort at 0 K, unless zero-point motion prevents it. Heat can make such a structure stable, which harmonic phonons can't show.", "The sums over the modes don't count as values, since they need every mode to be real. With every imaginary mode taken as a real one of the same size, the sums over the zone give a mean frequency of 190 cm⁻¹, a zero-point energy of 35.3 meV per atom, and at 298 K an entropy of 37.7 and a heat capacity of 22.5 J/(K·mol of atoms). The lowest gap in the spectrum runs from 140 to 160 cm⁻¹."]}, "run_times": {"this_property": ["Our DFT code, r²SCAN single point, 145 runs: from 26 s (20 atoms, 192 k-points) to 4.6 min (40 atoms, 96 k-points) on 16 vCPUs, summing to 4.9 h.", "Our DFT code, r²SCAN DFPT permittivity and Born charges with their ground state (20 atoms, 72 k-points, further k-points of its own for the field's response): 83 s on 16 vCPUs (Intel Xeon).", "phonopy, phonon spectrum and thermal properties from given force constants (20 atoms): 6 s on 4 vCPUs (AMD EPYC).", "phonopy, phonon density of states from given force constants (20 atoms): 3 s on 4 vCPUs (AMD EPYC).", "phonopy, phonon dispersion from given force constants (20 atoms): 2 s on 4 vCPUs (AMD EPYC).", "Together these used 78 vCPU-hours."]}}